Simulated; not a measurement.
{"title": "Selective deposition: Ru(tmm)(CO)₃ [tricarbonyl(trimethylenemethane)ruthenium] on a layer of the inhibitor Si(nPr)(OMe)₃ [trimethoxy(propyl)silane] on amorphous Ta₂O₅ with 4.7 OH per nm²", "layer": {"each_molecule_binds_by": "Si(nPr)(OMe)₃ + H* → SiC₅H₁₃O₂* + CH₄O", "molecules_in_the_full_cell": 2, "molecules_per_nm2": 1.6, "note": "The layer is taken as given here, whether or not it would form and last at a process's temperature."}, "notation": "A star marks what is bound to the surface, and an inhibitor's group is written as its formula in square brackets.", "series": [{"series": "Selective deposition: Ru(tmm)(CO)₃ [tricarbonyl(trimethylenemethane)ruthenium] on a layer of Si(nPr)(OMe)₃ [trimethoxy(propyl)silane] on each surface", "what_changes": "the surface"}, {"series": "Selective deposition: each precursor on a layer of Si(nPr)(OMe)₃ [trimethoxy(propyl)silane] on amorphous Ta₂O₅ with 4.7 OH per nm²", "what_changes": "the precursor"}, {"series": "Selective deposition: Ru(tmm)(CO)₃ [tricarbonyl(trimethylenemethane)ruthenium] on a layer of each inhibitor on amorphous Ta₂O₅ with 4.7 OH per nm²", "what_changes": "the inhibitor"}], "method": {"slab": "The slab was cut from a glass that the learned potential PET-MAD-S 1.6 quenched from the melt, and that r²SCAN+rVV10 relaxed to zero stress. Its lower part is held, and carries three split water molecules. That potential placed the water, and annealed the slab, and r²SCAN+rVV10 then chose among several forms. Learned potentials proposed the layer's packing. For this record DFT relaxed all but the 49 held atoms of the slab's 142 (Ta₂₄Si₂C₁₀H₃₆O₇₀), in a periodic cell of 11.13 by 11.42 Å at 92° (1.27 nm²) that is 30 Å high. Those atoms and that height are the full layer's.", "dft": "Plane-wave PAW DFT, with a cutoff of 540 eV (around which the plane waves fade out), the Γ point alone, Gaussian smearing of 0.01 eV and a dipole correction. Each gas is one molecule in a box, at the same cutoff. Structures were converged on r²SCAN+rVV10's own forces, to 0.05 eV/Å, or at worst 0.1, unless a doubt says otherwise, by our optimiser, in which a learned potential only chooses the next point. Each energy is then a single point with a search for lower electronic states, magnetic ones included. The values in HSE06-D3(BJ), optB88-vdW, rev-vdW-DF2 and ωB97M-V are such single points on r²SCAN+rVV10's structures, and not those methods' own minima or saddles.", "search": "The structures were proposed by the potential PET-MAD (PET-MAD-S 1.6, learned from r²SCAN without spin), with D3(BJ) added. For binding, the whole precursor was dropped on the layer from up to 32 starts, and the lowest were briefly annealed with the layer. A reaction's own start counts as bound too, unless the potential's way in to it has a hump that would hinder it. A lower start behind such a hump is noted, or listed as a reaction if it binds by over 1.8 eV. Each search's energies count from the lowest, in DFT, of a few forms of the layer alone, among them any lower one that it had itself made. These reactions were searched, unless a note says otherwise: the sort that is fastest on the clean face and up to two others, at the roomiest places that the layer leaves, and the likeliest of a few sorts of attack on the inhibitor. For each, the precursor was lowered into the layer from up to 32 starts, held with its bonds half made, and annealed. The lowest structures were climbed to saddles, or scanned along those bonds. Where the top was low, the precursor was also drawn back out by stages, to look for a higher point on its way in. DFT then converged the best path's top and its products, but didn't follow the path between them. A saddle has a negative curvature in DFT along the reacting bonds, and may have soft unstable motions besides. Where none was reached, the top is a structure that springs held, without the springs' energy, which can lie above or below the true saddle. Where the way in has a top too, the values are for the one whose free energy at 500 K is estimated to be higher, and each rate takes whichever is higher by its own method and temperature. A second learned potential also annealed some of the best structures, and its structure is used where DFT found that clearly lower. A lower pose or path, or another reaction altogether, may exist.", "warnings": "The optimiser's points go through the program's interface for dynamics, which can warn of a trajectory's energy whenever the search jumps to an unrelated structure. A real change of electronic state at a given structure shows against its single point, and is then listed as a doubt.", "states": "All of these are r²SCAN+rVV10's, unless a key names another method. An atom's number is its place in the cell, and a bonded neighbour is any atom within about 1.3 times the sum of the covalent radii, which at a saddle can be a mere contact. Energies count from the surface before the step, with any arriving gas far away. A slab's gap and edges are those of the whole thin slab at its k-points, surface states and underside included, so they aren't the material's own. The dipole is the whole cell's, and is positive where its positive end is on top. The room above a site is the mean distance to the inhibitors' nearest heavy atom from points 1.5, 3 and 4.5 Å above it, each counted up to 6 Å. Positions are those of the precursor and the atoms that hold it, with the vacuum along +z.", "rates": "Rates are by transition-state theory, from each named method's energies on r²SCAN+rVV10's structures, with a value for each temperature. The spread is the range of the methods' logarithms. rev-vdW-DF2 and optB88-vdW are close kin, so their agreement shows little. Gases are ideal, with their translation, rigid rotation, symmetry number and spin. Calculated vibrations are r²SCAN+rVV10's harmonic ones, of the whole molecule and of the surface's light atoms that it engages. A small imaginary one counts as real, and any under 50 cm⁻¹ is raised to that. Estimated vibrations come from a rule of ours, which turns a gas's rigid motions into soft vibrations and is fitted to calculated ones, so their prefactors are only typical ones. On 919 calculated states, most of them outside that fit, it misses the free energy's thermal part by 12% on average (about 13-fold in a rate at 280 °C), and by far more with bulky ligands, so it's shifted to match a like calculated state where there is one. For a bulky precursor that is bonded or reacting on an insulator's layer, that shift instead comes from fits of ours to how tightly its structure is held, made on about 4,000 calculated states. With each face left out in turn, they miss those states' thermal part by 5% on average (about threefold in a rate at 250 °C). They're less sure in the most crowded states, and at a top that is no saddle. Every site is taken to cover 0.2 nm², to match the calculated one, to ignore its neighbours and to trap each molecule that strikes it while it's empty. Desorption follows from that by detailed balance. “At once” marks a constant over kT/h, about 10¹³ s⁻¹, where this theory fails and no spread is given. A reaction's rate is how fast an unreacted site is converted for good, if that were its only reaction. A product can fall back until its by-product leaves, or until a further step uses it up, which is assumed to take a second. Only the time that a site spends unreacted is counted, so a rate can exceed that step's. The rate includes the wait for a molecule, so it can't exceed the collisions, and methods that all reach that limit may still differ on the barrier. Tunnelling, other conformers and a weakly bound molecule's free gliding are left out, so the spread isn't the whole error. These are single steps on an ideal face, and not rates of growth."}, "known_errors": ["This method's transition states missed our check against measurements: r²SCAN+rVV10 put 18 of 19, mostly of small molecules on silicon and metals, lower against the gas than experiments do, and was off by 0.38 eV on average (76% of their mean size, or 3.7 decades in a rate at 250 °C), and rev-vdW-DF2 by 0.30 eV (59%). A second check judged r²SCAN+rVV10's mean errors by pass marks that we fixed beforehand. Its measurements are mostly of small molecules, and its desorptions mostly of weakly bound ones, near 200 K. The 55 free-energy barriers to desorption from metals were 22% off, mostly too high, which passes, but is no better than guessing one value for all (rev-vdW-DF2 was 30% off, mostly too low, and misses). Without Au and Ag r²SCAN+rVV10's error is 32%, which would miss. The 31 on bare oxides and graphite were 18% off, which passes (rev-vdW-DF2 was 29% off, and misses). The 20 prefactors of desorption were 1.5 decades off, mostly too high, which only just passes, but is no better than guessing one value for all. The 16 free-energy barriers to a first reaction on metals were 26% off, mostly too low, which misses (rev-vdW-DF2 was 26% off, mostly too low, and misses). The 14 free-energy barriers to a layer's decomposition on metals were 51% off, mostly too high, which misses, and is no better than guessing one value for all (rev-vdW-DF2 was 50% off, and misses). The worst was four times too high, in a perfect layer that left its fragments no free site, and 3 more layers gave no value. The 10 chances that a precursor reacts at a collision were 4.2 decades off, too high in 8, which misses, and is no better than guessing one value for all (rev-vdW-DF2 was 4.0 decades off, too high in 8, and misses). About half of those references are our estimates from the dose that saturates a face, whereas the calculation is for its best site. The 12 chances that H₂ or CH₄ reacts at a collision with a metal were 1.6 decades off, too high in 12, which passes (rev-vdW-DF2 was 1.0 decades off, too high in 10, and passes). The 43 full layers' densities were 27% off, which misses. On metals the outcome was right for 42 of 43 molecules that react on heating, and 18 of 27 that leave whole, which misses. Another 5 of its slowest cases hadn't ended. No rate was checked for a precursor of Mo, Ru or Hf, on a native oxide, or for any precursor on a layer.", "The layer is one packing in a small periodic cell, on an ideal slab, and a missing molecule repeats in every cell. A real layer has a range of gaps, and boundaries and dirt, and can spread aside to make room. A co-reactant can also change it, as by hydrolysing a silane's remaining ligands. So these numbers don't say whether a real film grows. No barrier in a layer has been checked against a measurement.", "Forty cases on layers were searched again, from another seed and with twice the effort. In r²SCAN+rVV10, 76 bound states moved by 0.06 eV on average (5% of the binding), and three were lower by 0.2 to 0.9 eV. 126 reactions' tops moved by 0.15 eV (13% of their mean distance from the gas's level): 12 were lower by 0.2 to 1.3 eV, and 14 higher by 0.2 to 1.0. So the fastest rate at 250 °C moved over a hundredfold on 17 of 75 faces. Both searches share their potentials and their rules for sites, and can miss the same path.", "Outside the rates, energies are electronic ones, extrapolated to no smearing, with no zero-point, thermal or entropy terms and no spin–orbit coupling. They hold for this slab and coverage, and the slab's size wasn't varied for this case.", "These are calculated steps on ideal slabs, and no forecast of whether or where a film grows, even where the methods agree. A rule that we built on such steps called 22 of 50 published cases of selective deposition rightly (44%), where always saying “no selectivity” gets 25.", "The Ta₂O₅ slab isn't in its lowest form. The values here count from the slab as it was prepared, unless they say otherwise."], "doubts": ["This is one patch of 1.3 nm² of one glass, whose sites differ from each other and from other patches'."], "on_the_full_layer": {"the_layer_alone": {"room_above_the_roomiest_site_Å": 4.1, "gap_eV": {"r²SCAN+rVV10": 3.7, "HSE06-D3(BJ)": 4.77}, "band_edges_from_the_vacuum_eV": {"r²SCAN+rVV10": {"highest_filled": -6.67, "lowest_empty": -2.96}, "HSE06-D3(BJ)": {"highest_filled": -7.42, "lowest_empty": -2.64}}, "dipole_e_Å": 0.31}, "binding": {"value": {"quantity": "adsorption energy of the whole precursor, which is negative where it binds", "eV": {"r²SCAN+rVV10": -0.7, "HSE06-D3(BJ)": -0.74, "optB88-vdW": -0.89, "rev-vdW-DF2": -0.62, "ωB97M-V": -0.72}, "agreement": "The slab's 5 methods with dispersion agree on the sign, and span 0.27 eV, or 39% of r²SCAN+rVV10's value."}, "held_by": "hydrogen bonding of its O to the face's H", "shortest_distances_Å": {"its O to the face's H": 2.14}, "height_of_its_Ru_above_the_undisturbed_layer's_highest_heavy_atom_Å": -0.7, "bader_charge_of_the_bound_molecule_e": -0.01}, "reactions": [{"sort": "addition of the face's O–H to its tmm ligand and its Ru", "equation": "O–H* + Ru(tmm)(CO)₃ → O–Ru(CO)₃(tmm·H)*"}, {"sort": "loss of its CO to the gas", "equation": "Ru(tmm)(CO)₃ → Ru(tmm)(CO)₂* + CO", "outcome": "DFT converged a saddle. On the way in between the inhibitors, the potential found no hump that lay above both its own top of the reaction and a level 1.1 eV under the gas.", "doubts": ["Some of these results are doubtful; see the notes after them."], "values": [{"quantity": "energy of the saddle, from the layer and the gas apart", "eV": {"r²SCAN+rVV10": 1.01, "HSE06-D3(BJ)": 1.04, "optB88-vdW": 0.73, "rev-vdW-DF2": 1.1, "ωB97M-V": 0.91}, "agreement": "The slab's 5 methods with dispersion agree on the sign, and span 0.37 eV, or 37% of r²SCAN+rVV10's value."}, {"quantity": "barrier, from the bound precursor to the saddle", "eV": {"r²SCAN+rVV10": 1.71, "HSE06-D3(BJ)": 1.78, "optB88-vdW": 1.62, "rev-vdW-DF2": 1.71, "ωB97M-V": 1.63}, "agreement": "The slab's 5 methods with dispersion span 0.16 eV, or 9% of r²SCAN+rVV10's value."}, {"quantity": "that top less the same reaction's on the clean face, each from its own reactants apart, in its own cell and at its own best site, which needn't be the same one", "eV": {"r²SCAN+rVV10": 0.32, "HSE06-D3(BJ)": 0.39, "optB88-vdW": 0.18, "rev-vdW-DF2": 0.21, "ωB97M-V": 0.27}, "agreement": "The slab's 5 methods with dispersion agree on the sign, and span 0.21 eV, or 66% of r²SCAN+rVV10's value."}, {"quantity": "reaction energy with all the products on the surface, from the layer and the gas apart", "eV": {"r²SCAN+rVV10": 0.47, "HSE06-D3(BJ)": 0.43, "optB88-vdW": 0.25, "rev-vdW-DF2": 0.63, "ωB97M-V": 0.19}, "agreement": "The slab's 5 methods with dispersion agree on the sign, and span 0.44 eV, or 94% of r²SCAN+rVV10's value."}, {"quantity": "reaction energy with its last product in the gas, from the layer and the gas apart", "eV": {"r²SCAN+rVV10": 0.8, "HSE06-D3(BJ)": 0.78, "optB88-vdW": 0.63, "rev-vdW-DF2": 0.93, "ωB97M-V": 0.52}, "agreement": "The slab's 5 methods with dispersion agree on the sign, and span 0.41 eV, or 51% of r²SCAN+rVV10's value."}], "states": [{"state": "the reaction's top", "energy_eV": 1.01, "lengths_Å": {"Ru143–O94": 2.71, "Ru143–C154": 2.65}, "height_of_its_Ru_above_the_undisturbed_layer's_highest_heavy_atom_Å": -1.5, "bonded_neighbours_Å": {"O94": "H95 0.98, Ta77 1.93", "Ru143": "C156 1.88, C158 1.88, C145 2.07, C147 2.13, C146 2.27, C144 2.29", "C154": "O155 1.14"}, "bader_charges_e": {"O94": -1.24, "Ru143": 0.89, "C154": 1.09}, "gap_eV": {"r²SCAN+rVV10": 2.41, "HSE06-D3(BJ)": 3.16}, "dipole_e_Å": 0.31}, {"state": "the products on the surface", "energy_eV": 0.47, "lengths_Å": {"Ru143–O94": 2.27, "Ru143–C154": 4.0}, "height_of_its_Ru_above_the_undisturbed_layer's_highest_heavy_atom_Å": -1.8, "bonded_neighbours_Å": {"O94": "H95 0.99, Ta77 1.97, Ru143 2.27", "Ru143": "C156 1.87, C158 1.87, C145 2.07, C147 2.15, C144 2.26, C146 2.27, O94 2.27", "C154": "O155 1.13"}, "bader_charges_e": {"O94": -1.24, "Ru143": 0.92, "C154": 1.21}, "gap_eV": {"r²SCAN+rVV10": 2.22, "HSE06-D3(BJ)": 3.02}, "dipole_e_Å": 0.03}, {"state": "the surface without what leaves", "energy_eV": 0.8, "lengths_Å": {"Ru143–O94": 2.27}, "height_of_its_Ru_above_the_undisturbed_layer's_highest_heavy_atom_Å": -1.8, "bonded_neighbours_Å": {"O94": "H95 0.99, Ta77 1.96, Ru143 2.27", "Ru143": "C156 1.87, C158 1.88, C145 2.07, C147 2.15, C144 2.26, C146 2.27, O94 2.27"}, "bader_charges_e": {"O94": -1.24, "Ru143": 0.92}, "gap_eV": {"r²SCAN+rVV10": 2.12, "HSE06-D3(BJ)": 2.93}, "dipole_e_Å": -0.01}], "notes_on_the_results": {"doubts": ["Its saddle wasn't followed down to the reactants and the products."]}}, {"sort": "an attack at a lone pair of the inhibitor's O", "equation": "[C₅H₁₃O₂Si]* + Ru(tmm)(CO)₃ → [C₅H₁₃O₂Si]Ru(tmm)(CO)₂* + CO", "outcome": "DFT converged a saddle. On the way in between the inhibitors, the potential found no hump that lay above both its own top of the reaction and a level 1.1 eV under the gas.", "doubts": ["Some of these results are doubtful; see the notes after them."], "values": [{"quantity": "energy of the saddle, from the layer and the gas apart", "eV": {"r²SCAN+rVV10": 1.21, "HSE06-D3(BJ)": 1.23, "optB88-vdW": 0.99, "rev-vdW-DF2": 1.29, "ωB97M-V": 1.01}, "agreement": "The slab's 5 methods with dispersion agree on the sign, and span 0.30 eV, or 25% of r²SCAN+rVV10's value."}, {"quantity": "barrier, from the bound precursor to the saddle", "eV": {"r²SCAN+rVV10": 1.91, "HSE06-D3(BJ)": 1.98, "optB88-vdW": 1.88, "rev-vdW-DF2": 1.91, "ωB97M-V": 1.73}, "agreement": "The slab's 5 methods with dispersion span 0.25 eV, or 13% of r²SCAN+rVV10's value."}, {"quantity": "reaction energy with all the products on the surface, from the layer and the gas apart", "eV": {"r²SCAN+rVV10": 0.92, "HSE06-D3(BJ)": 0.9, "optB88-vdW": 0.72, "rev-vdW-DF2": 1.03, "ωB97M-V": 0.56}, "agreement": "The slab's 5 methods with dispersion agree on the sign, and span 0.47 eV, or 51% of r²SCAN+rVV10's value."}, {"quantity": "reaction energy with its last product in the gas, from the layer and the gas apart", "eV": {"r²SCAN+rVV10": 1.09, "HSE06-D3(BJ)": 1.08, "optB88-vdW": 0.95, "rev-vdW-DF2": 1.19, "ωB97M-V": 0.74}, "agreement": "The slab's 5 methods with dispersion agree on the sign, and span 0.45 eV, or 41% of r²SCAN+rVV10's value."}], "states": [{"state": "the reaction's top", "energy_eV": 1.21, "lengths_Å": {"Ru143–O139": 2.78, "Ru143–C154": 2.84}, "height_of_its_Ru_above_the_undisturbed_layer's_highest_heavy_atom_Å": -0.4, "bonded_neighbours_Å": {"O139": "C138 1.44, Si122 1.67", "Ru143": "C158 1.88, C156 1.89, C145 2.07, C147 2.13, C146 2.26, C144 2.29", "C154": "O155 1.13"}, "bader_charges_e": {"O139": -1.39, "Ru143": 0.86, "C154": 1.14}, "gap_eV": {"r²SCAN+rVV10": 2.72, "HSE06-D3(BJ)": 3.5}, "dipole_e_Å": 0.23}, {"state": "the products on the surface", "energy_eV": 0.92, "lengths_Å": {"Ru143–O139": 2.3, "Ru143–C154": 6.84}, "height_of_its_Ru_above_the_undisturbed_layer's_highest_heavy_atom_Å": -0.4, "bonded_neighbours_Å": {"O139": "C138 1.44, Si122 1.68, Ru143 2.30", "Ru143": "C158 1.88, C156 1.88, C145 2.07, C147 2.15, C144 2.26, C146 2.26, O139 2.30", "C154": "O155 1.13"}, "bader_charges_e": {"O139": -1.39, "Ru143": 0.88, "C154": 1.22}, "gap_eV": {"r²SCAN+rVV10": 2.4, "HSE06-D3(BJ)": 3.26}, "dipole_e_Å": -0.13}, {"state": "the surface without what leaves", "energy_eV": 1.09, "lengths_Å": {"Ru143–O139": 2.3}, "height_of_its_Ru_above_the_undisturbed_layer's_highest_heavy_atom_Å": -0.4, "bonded_neighbours_Å": {"O139": "C138 1.44, Si122 1.68, Ru143 2.30", "Ru143": "C158 1.88, C156 1.88, C145 2.07, C147 2.15, C144 2.26, C146 2.26, O139 2.30"}, "bader_charges_e": {"O139": -1.39, "Ru143": 0.88}, "gap_eV": {"r²SCAN+rVV10": 2.48, "HSE06-D3(BJ)": 3.35}, "dipole_e_Å": -0.07}], "notes_on_the_results": {"doubts": ["Its saddle wasn't followed down to the reactants and the products."]}}], "rates": {"celsius": [150, 250, 350], "gas_pressure_Pa": 10, "log10_collisions_with_a_site_per_second": [4.2, 4.2, 4.1], "the_whole_molecule": {"vibrations": "estimated", "entropy_of_adsorption_J_per_mol_K_at_250_C_and_1_bar": -184, "desorption": {"log10_prefactor_per_second_at_250_C": 17.6, "arrhenius_activation_energy_eV_at_250_C": {"r²SCAN+rVV10": 0.58, "rev-vdW-DF2": 0.5, "optB88-vdW": 0.77, "HSE06-D3(BJ)": 0.63, "ωB97M-V": 0.61}, "log10_rate_constant_per_second": {"r²SCAN+rVV10": [10.6, 11.9, 12.8], "rev-vdW-DF2": [11.6, 12.7, "at once"], "optB88-vdW": [8.3, 10.1, 11.3], "HSE06-D3(BJ)": [10.0, 11.5, 12.4], "ωB97M-V": [10.3, 11.7, 12.6], "spread": [3.3, 2.6, null]}}, "log10_share_of_sites_taken_if_it_did_not_react": {"r²SCAN+rVV10": [-6.3, -7.7, -8.7], "rev-vdW-DF2": [-7.3, -8.5, -9.3], "optB88-vdW": [-4.1, -5.9, -7.2], "HSE06-D3(BJ)": [-5.8, -7.3, -8.3], "ωB97M-V": [-6.1, -7.5, -8.5], "spread": [3.2, 2.6, 2.1]}}, "reactions": [{"equation": "O–H* + Ru(tmm)(CO)₃ → O–Ru(CO)₃(tmm·H)*"}, {"equation": "Ru(tmm)(CO)₃ → Ru(tmm)(CO)₂* + CO", "vibrations": "estimated", "over_its_transition_state_from_the_bound_molecule": {"log10_prefactor_per_second_at_250_C": 13.1, "arrhenius_activation_energy_eV_at_250_C": {"r²SCAN+rVV10": 1.68, "rev-vdW-DF2": 1.68, "optB88-vdW": 1.59, "HSE06-D3(BJ)": 1.75, "ωB97M-V": 1.6}, "log10_rate_constant_per_second": {"r²SCAN+rVV10": [-7.0, -3.1, -0.5], "rev-vdW-DF2": [-7.0, -3.2, -0.6], "optB88-vdW": [-5.8, -2.2, 0.2], "HSE06-D3(BJ)": [-7.8, -3.8, -1.1], "ωB97M-V": [-6.0, -2.4, 0.1], "spread": [2.0, 1.6, 1.3]}}, "log10_reverse_rate_constant_per_second": {"r²SCAN+rVV10": [6.2, 7.4, 8.2], "rev-vdW-DF2": [7.1, 8.1, 8.8], "optB88-vdW": [6.9, 7.9, 8.7], "HSE06-D3(BJ)": [5.4, 6.8, 7.7], "ωB97M-V": [4.1, 5.7, 6.8], "spread": [3.0, 2.4, 2.0]}, "desorption_of_its_by_product": {"log10_rate_constant_per_second": {"r²SCAN+rVV10": [12.5, "at once", "at once"], "rev-vdW-DF2": [12.9, "at once", "at once"], "optB88-vdW": [11.9, 12.6, 13.0], "HSE06-D3(BJ)": [12.3, 12.9, "at once"], "ωB97M-V": [12.6, "at once", "at once"], "spread": [1.0, null, null]}}, "log10_chance_that_a_colliding_molecule_reacts_before_it_leaves": {"r²SCAN+rVV10": [-17.5, -15.1, -13.3], "rev-vdW-DF2": [-18.6, -15.9, -14.0], "optB88-vdW": [-14.2, -12.4, -11.1], "HSE06-D3(BJ)": [-17.8, -15.3, -13.6], "ωB97M-V": [-16.3, -14.1, -12.5], "spread": [4.4, 3.5, 2.9]}, "log10_rate_per_site_per_second_if_it_were_the_only_reaction": {"r²SCAN+rVV10": [-13.3, -10.9, -9.2], "rev-vdW-DF2": [-14.3, -11.7, -9.9], "optB88-vdW": [-10.0, -8.2, -6.9], "HSE06-D3(BJ)": [-13.6, -11.1, -9.4], "ωB97M-V": [-12.1, -9.9, -8.4], "spread": [4.3, 3.5, 3.0]}}, {"equation": "[C₅H₁₃O₂Si]* + Ru(tmm)(CO)₃ → [C₅H₁₃O₂Si]Ru(tmm)(CO)₂* + CO, where the inhibitor's group is in square brackets", "vibrations": "estimated", "over_its_transition_state_from_the_bound_molecule": {"log10_prefactor_per_second_at_250_C": 13.3, "log10_rate_constant_per_second": {"r²SCAN+rVV10": [-9.1, -4.9, -1.9], "rev-vdW-DF2": [-9.1, -4.9, -1.9], "optB88-vdW": [-8.8, -4.6, -1.7], "HSE06-D3(BJ)": [-9.9, -5.5, -2.5], "ωB97M-V": [-7.0, -3.2, -0.5], "spread": [2.9, 2.3, 2.0]}}, "log10_rate_per_site_per_second_if_it_were_the_only_reaction": {"r²SCAN+rVV10": [-15.5, -12.6, -10.6], "rev-vdW-DF2": [-16.5, -13.4, -11.3], "optB88-vdW": [-12.9, -10.5, -8.9], "HSE06-D3(BJ)": [-15.7, -12.8, -10.8], "ωB97M-V": [-13.1, -10.7, -9.0], "spread": [3.6, 2.9, 2.4]}}]}}, "on_the_layer_with_one_molecule_missing": {"the_layer_alone": {"room_above_the_roomiest_site_Å": 5.6, "gap_eV": {"r²SCAN+rVV10": 3.75, "HSE06-D3(BJ)": 4.83}, "band_edges_from_the_vacuum_eV": {"r²SCAN+rVV10": {"highest_filled": -6.91, "lowest_empty": -3.16}, "HSE06-D3(BJ)": {"highest_filled": -7.67, "lowest_empty": -2.84}}, "dipole_e_Å": 0.16}, "binding": {"value": {"quantity": "adsorption energy of the whole precursor, which is negative where it binds", "eV": {"r²SCAN+rVV10": -0.71, "HSE06-D3(BJ)": -0.79, "optB88-vdW": -0.82, "rev-vdW-DF2": -0.58, "ωB97M-V": -0.76}, "agreement": "The slab's 5 methods with dispersion agree on the sign, and span 0.24 eV, or 34% of r²SCAN+rVV10's value."}, "held_by": "no bond or hydrogen bond, going by distances", "shortest_distances_Å": {"its C to the face's H": 2.29}, "height_of_its_Ru_above_the_undisturbed_layer's_highest_heavy_atom_Å": 2.0, "bader_charge_of_the_bound_molecule_e": 0.03}, "reactions": [{"sort": "addition of the face's O–H to its tmm ligand and its Ru", "equation": "O–H* + Ru(tmm)(CO)₃ → O–Ru(CO)₃(tmm·H)*"}, {"sort": "loss of its CO to the gas", "equation": "Ru(tmm)(CO)₃ → Ru(tmm)(CO)₂* + CO", "outcome": "DFT converged a saddle. On the way in between the inhibitors, the potential found no hump that lay above both its own top of the reaction and a level 1.1 eV under the gas.", "doubts": ["Some of these results are doubtful; see the notes after them."], "values": [{"quantity": "energy of the saddle, from the layer and the gas apart", "eV": {"r²SCAN+rVV10": 0.92, "HSE06-D3(BJ)": 0.86, "optB88-vdW": 0.71, "rev-vdW-DF2": 1.03, "ωB97M-V": 0.77}, "agreement": "The slab's 5 methods with dispersion agree on the sign, and span 0.32 eV, or 35% of r²SCAN+rVV10's value."}, {"quantity": "barrier, from the bound precursor to the saddle", "eV": {"r²SCAN+rVV10": 1.63, "HSE06-D3(BJ)": 1.65, "optB88-vdW": 1.52, "rev-vdW-DF2": 1.61, "ωB97M-V": 1.53}, "agreement": "The slab's 5 methods with dispersion span 0.13 eV, or 8% of r²SCAN+rVV10's value."}, {"quantity": "that top less the same reaction's on the clean face, each from its own reactants apart, in its own cell and at its own best site, which needn't be the same one", "eV": {"r²SCAN+rVV10": 0.23, "HSE06-D3(BJ)": 0.21, "optB88-vdW": 0.16, "rev-vdW-DF2": 0.14, "ωB97M-V": 0.13}, "agreement": "The slab's 5 methods with dispersion agree on the sign, and span 0.10 eV, or 43% of r²SCAN+rVV10's value."}, {"quantity": "reaction energy with all the products on the surface, from the layer and the gas apart", "eV": {"r²SCAN+rVV10": 0.59, "HSE06-D3(BJ)": 0.44, "optB88-vdW": 0.39, "rev-vdW-DF2": 0.71, "ωB97M-V": 0.26}, "agreement": "The slab's 5 methods with dispersion agree on the sign, and span 0.45 eV, or 76% of r²SCAN+rVV10's value."}, {"quantity": "reaction energy with its last product in the gas, from the layer and the gas apart", "eV": {"r²SCAN+rVV10": 0.81, "HSE06-D3(BJ)": 0.67, "optB88-vdW": 0.66, "rev-vdW-DF2": 0.9, "ωB97M-V": 0.49}, "agreement": "The slab's 5 methods with dispersion agree on the sign, and span 0.41 eV, or 51% of r²SCAN+rVV10's value."}], "states": [{"state": "the reaction's top", "energy_eV": 0.92, "lengths_Å": {"Ru123–O94": 2.74, "Ru123–C134": 2.73}, "height_of_its_Ru_above_the_undisturbed_layer's_highest_heavy_atom_Å": 1.2, "bonded_neighbours_Å": {"O94": "H95 0.96, Ta77 1.98", "Ru123": "C138 1.88, C136 1.89, C125 2.07, C127 2.13, C126 2.27, C124 2.32", "C134": "O135 1.13"}, "bader_charges_e": {"O94": -1.21, "Ru123": 0.85, "C134": 1.14}, "gap_eV": {"r²SCAN+rVV10": 2.52, "HSE06-D3(BJ)": 3.34}, "dipole_e_Å": -0.03}, {"state": "the products on the surface", "energy_eV": 0.59, "lengths_Å": {"Ru123–O94": 2.27, "Ru123–C134": 4.0}, "height_of_its_Ru_above_the_undisturbed_layer's_highest_heavy_atom_Å": 1.1, "bonded_neighbours_Å": {"O94": "H95 0.96, Ta77 2.01, Ru123 2.27", "Ru123": "C138 1.88, C136 1.88, C125 2.06, C127 2.16, C124 2.28, C126 2.28, O94 2.27", "C134": "O135 1.13"}, "bader_charges_e": {"O94": -1.2, "Ru123": 0.89, "C134": 1.21}, "gap_eV": {"r²SCAN+rVV10": 2.56, "HSE06-D3(BJ)": 3.44}, "dipole_e_Å": -0.16}, {"state": "the surface without what leaves", "energy_eV": 0.81, "lengths_Å": {"Ru123–O94": 2.27}, "height_of_its_Ru_above_the_undisturbed_layer's_highest_heavy_atom_Å": 1.1, "bonded_neighbours_Å": {"O94": "H95 0.96, Ta77 2.01, Ru123 2.27", "Ru123": "C138 1.88, C136 1.89, C125 2.06, C127 2.16, C124 2.28, C126 2.28, O94 2.27"}, "bader_charges_e": {"O94": -1.2, "Ru123": 0.89}, "gap_eV": {"r²SCAN+rVV10": 2.58, "HSE06-D3(BJ)": 3.47}, "dipole_e_Å": -0.14}], "notes_on_the_results": {"doubts": ["Its saddle wasn't followed down to the reactants and the products."]}}, {"sort": "an attack at a lone pair of the inhibitor's O", "equation": "[C₅H₁₃O₂Si]* + Ru(tmm)(CO)₃ → [C₅H₁₃O₂Si]Ru(tmm)(CO)₂* + CO", "outcome": "DFT converged a saddle. On the way in between the inhibitors, the potential found no hump that lay above both its own top of the reaction and a level 1.1 eV under the gas.", "doubts": ["Some of these results are doubtful; see the notes after them."], "values": [{"quantity": "energy of the saddle, from the layer and the gas apart", "eV": {"r²SCAN+rVV10": 1.33, "HSE06-D3(BJ)": 1.34, "optB88-vdW": 1.13, "rev-vdW-DF2": 1.39, "ωB97M-V": 1.18}, "agreement": "The slab's 5 methods with dispersion agree on the sign, and span 0.26 eV, or 20% of r²SCAN+rVV10's value."}, {"quantity": "barrier, from the bound precursor to the saddle", "eV": {"r²SCAN+rVV10": 2.05, "HSE06-D3(BJ)": 2.13, "optB88-vdW": 1.95, "rev-vdW-DF2": 1.97, "ωB97M-V": 1.94}, "agreement": "The slab's 5 methods with dispersion span 0.19 eV, or 9% of r²SCAN+rVV10's value."}, {"quantity": "reaction energy with all the products on the surface, from the layer and the gas apart", "eV": {"r²SCAN+rVV10": 0.73, "HSE06-D3(BJ)": 0.65, "optB88-vdW": 0.53, "rev-vdW-DF2": 0.82, "ωB97M-V": 0.41}, "agreement": "The slab's 5 methods with dispersion agree on the sign, and span 0.41 eV, or 56% of r²SCAN+rVV10's value."}, {"quantity": "reaction energy with its last product in the gas, from the layer and the gas apart", "eV": {"r²SCAN+rVV10": 1.05, "HSE06-D3(BJ)": 1.0, "optB88-vdW": 0.91, "rev-vdW-DF2": 1.12, "ωB97M-V": 0.73}, "agreement": "The slab's 5 methods with dispersion agree on the sign, and span 0.39 eV, or 37% of r²SCAN+rVV10's value."}], "states": [{"state": "the reaction's top", "energy_eV": 1.33, "lengths_Å": {"Ru123–O114": 2.7, "Ru123–C134": 2.7}, "height_of_its_Ru_above_the_undisturbed_layer's_highest_heavy_atom_Å": 2.4, "bonded_neighbours_Å": {"O114": "C113 1.44, Si102 1.65", "Ru123": "C136 1.88, C138 1.88, C125 2.07, C127 2.13, C126 2.28, C124 2.28", "C134": "O135 1.13"}, "bader_charges_e": {"O114": -1.41, "Ru123": 0.89, "C134": 1.12}, "gap_eV": {"r²SCAN+rVV10": 2.18, "HSE06-D3(BJ)": 2.97}, "dipole_e_Å": 0.0}, {"state": "the products on the surface", "energy_eV": 0.73, "lengths_Å": {"Ru123–O114": 2.3, "Ru123–C134": 6.24}, "height_of_its_Ru_above_the_undisturbed_layer's_highest_heavy_atom_Å": 2.0, "bonded_neighbours_Å": {"O114": "C113 1.45, Si102 1.67, Ru123 2.30", "Ru123": "C136 1.87, C138 1.89, C125 2.07, C127 2.15, C124 2.25, C126 2.26, O114 2.30", "C134": "O135 1.12"}, "bader_charges_e": {"O114": -1.38, "Ru123": 0.91, "C134": 1.21}, "gap_eV": {"r²SCAN+rVV10": 2.32, "HSE06-D3(BJ)": 3.17}, "dipole_e_Å": -0.08}, {"state": "the surface without what leaves", "energy_eV": 1.05, "lengths_Å": {"Ru123–O114": 2.3}, "height_of_its_Ru_above_the_undisturbed_layer's_highest_heavy_atom_Å": 2.0, "bonded_neighbours_Å": {"O114": "C113 1.45, Si102 1.68, Ru123 2.30", "Ru123": "C136 1.87, C138 1.89, C125 2.07, C127 2.15, C124 2.25, C126 2.26, O114 2.30"}, "bader_charges_e": {"O114": -1.38, "Ru123": 0.91}, "gap_eV": {"r²SCAN+rVV10": 2.37, "HSE06-D3(BJ)": 3.21}, "dipole_e_Å": -0.07}], "notes_on_the_results": {"doubts": ["Its saddle wasn't followed down to the reactants and the products."]}}], "rates": {"celsius": [150, 250, 350], "gas_pressure_Pa": 10, "log10_collisions_with_a_site_per_second": [4.2, 4.2, 4.1], "the_whole_molecule": {"vibrations": "estimated", "entropy_of_adsorption_J_per_mol_K_at_250_C_and_1_bar": -184, "desorption": {"log10_prefactor_per_second_at_250_C": 17.6, "arrhenius_activation_energy_eV_at_250_C": {"r²SCAN+rVV10": 0.6, "optB88-vdW": 0.7, "HSE06-D3(BJ)": 0.68, "ωB97M-V": 0.65}, "log10_rate_constant_per_second": {"r²SCAN+rVV10": [10.4, 11.8, 12.7], "rev-vdW-DF2": [12.0, "at once", "at once"], "optB88-vdW": [9.2, 10.8, 11.9], "HSE06-D3(BJ)": [9.5, 11.0, 12.1], "ωB97M-V": [9.8, 11.3, 12.3], "spread": [2.8, null, null]}}, "log10_share_of_sites_taken_if_it_did_not_react": {"r²SCAN+rVV10": [-6.2, -7.6, -8.6], "rev-vdW-DF2": [-7.8, -8.9, -9.6], "optB88-vdW": [-4.9, -6.6, -7.7], "HSE06-D3(BJ)": [-5.3, -6.9, -7.9], "ωB97M-V": [-5.6, -7.1, -8.1], "spread": [2.9, 2.3, 1.9]}}, "reactions": [{"equation": "O–H* + Ru(tmm)(CO)₃ → O–Ru(CO)₃(tmm·H)*"}, {"equation": "Ru(tmm)(CO)₃ → Ru(tmm)(CO)₂* + CO", "vibrations": "estimated", "over_its_transition_state_from_the_bound_molecule": {"log10_prefactor_per_second_at_250_C": 12.9, "log10_rate_constant_per_second": {"r²SCAN+rVV10": [-6.2, -2.6, -0.1], "rev-vdW-DF2": [-5.9, -2.3, 0.1], "optB88-vdW": [-4.9, -1.5, 0.8], "HSE06-D3(BJ)": [-6.4, -2.7, -0.2], "ωB97M-V": [-5.0, -1.6, 0.7], "spread": [1.5, 1.2, 1.0]}}, "log10_rate_per_site_per_second_if_it_were_the_only_reaction": {"r²SCAN+rVV10": [-12.4, -10.2, -8.6], "rev-vdW-DF2": [-13.7, -11.2, -9.5], "optB88-vdW": [-9.9, -8.1, -6.9], "HSE06-D3(BJ)": [-11.7, -9.6, -8.2], "ωB97M-V": [-10.6, -8.7, -7.4], "spread": [3.8, 3.1, 2.6]}}, {"equation": "[C₅H₁₃O₂Si]* + Ru(tmm)(CO)₃ → [C₅H₁₃O₂Si]Ru(tmm)(CO)₂* + CO, where the inhibitor's group is in square brackets", "vibrations": "estimated", "over_its_transition_state_from_the_bound_molecule": {"log10_prefactor_per_second_at_250_C": 13.3, "log10_rate_constant_per_second": {"r²SCAN+rVV10": [-10.7, -6.2, -3.0], "rev-vdW-DF2": [-9.8, -5.4, -2.4], "optB88-vdW": [-9.6, -5.2, -2.2], "HSE06-D3(BJ)": [-11.7, -6.9, -3.7], "ωB97M-V": [-9.5, -5.2, -2.2], "spread": [2.2, 1.7, 1.5]}}, "log10_rate_per_site_per_second_if_it_were_the_only_reaction": {"r²SCAN+rVV10": [-16.9, -13.8, -11.6], "rev-vdW-DF2": [-17.6, -14.3, -12.0], "optB88-vdW": [-14.5, -11.8, -10.0], "HSE06-D3(BJ)": [-16.9, -13.8, -11.6], "ωB97M-V": [-15.1, -12.3, -10.3], "spread": [3.1, 2.5, 2.0]}}]}}, "run_times": ["annealing of the layer with the learned potential PET-MAD and D3(BJ), 2 runs (122 to 142 atoms): 281 to 443 s each on 16 vCPUs (AMD EPYC, Intel Xeon).", "search for the precursor's poses on the layer with the learned potential PET-MAD and D3(BJ), 2 runs (139 to 159 atoms): 899 to 1,054 s each on 16 vCPUs (AMD EPYC).", "search for the precursor's reaction in the layer with the learned potential PET-MAD and D3(BJ), 6 runs (139 to 159 atoms): 2,037 to 2,826 s each on 16 vCPUs (AMD EPYC, Intel Xeon).", "r²SCAN+rVV10 relaxation of a molecule in the DFT code, with the learned potential PET-MAD choosing the steps, 2 runs (2 to 17 atoms): 14 to 42 s each on 8 vCPUs (AMD EPYC).", "r²SCAN+rVV10 single point of a molecule in the DFT code, with a search for lower electronic states, 2 runs (2 to 17 atoms): 18 to 45 s each on 8 vCPUs (AMD EPYC).", "r²SCAN+rVV10 relaxation, with the learned potential PET-MAD choosing the steps, 24 runs (122 to 159 atoms): 25 to 312 s each on 16 vCPUs (AMD EPYC, Intel Xeon).", "anneals by molecular dynamics, and relaxations with a learned potential, and not DFT, 10 runs (139 to 159 atoms): 57 to 217 s each on one shared H100.", "r²SCAN+rVV10 single point, with a search for lower electronic states, 22 runs (122 to 159 atoms): 175 to 679 s each on 16 vCPUs (AMD EPYC, Intel Xeon).", "r²SCAN+rVV10 search for a saddle in the DFT code, with the learned potential PET-MAD choosing the steps, 11 runs (139 to 159 atoms): 280 to 1,190 s each on 16 vCPUs (AMD EPYC, Intel Xeon).", "rev-vdW-DF2 single point, with a search for lower electronic states, 4 runs (122 to 142 atoms): 62 to 106 s each on 16 vCPUs (AMD EPYC, Intel Xeon).", "optB88-vdW single point, with a search for lower electronic states, 4 runs (122 to 142 atoms): 55 to 140 s each on 16 vCPUs (AMD EPYC, Intel Xeon).", "HSE06-D3(BJ) single point, with a search for lower electronic states, 4 runs (122 to 142 atoms): 405 to 856 s each on 16 vCPUs (AMD EPYC, Intel Xeon).", "ωB97M-V single point, with a search for lower electronic states, 4 runs (122 to 142 atoms): 1,533 to 3,800 s each on 16 vCPUs (AMD EPYC, Intel Xeon).", "rev-vdW-DF2 single point of a molecule in the DFT code, with a search for lower electronic states, 2 runs (2 to 17 atoms): 12 to 36 s each on 8 vCPUs (AMD EPYC).", "optB88-vdW single point of a molecule in the DFT code, with a search for lower electronic states, 2 runs (2 to 17 atoms): 10 to 38 s each on 8 vCPUs (AMD EPYC).", "HSE06-D3(BJ) single point of a molecule in the DFT code, with a search for lower electronic states (17 atoms): 16 s on one H200.", "ωB97M-V single point of a molecule in the DFT code, with a search for lower electronic states (17 atoms): 24 s on one H200.", "HSE06-D3(BJ) single point of a molecule in the DFT code, with a search for lower electronic states (2 atoms): 11 s on 8 vCPUs (AMD EPYC).", "ωB97M-V single point of a molecule in the DFT code, with a search for lower electronic states (2 atoms): 28 s on 8 vCPUs (AMD EPYC).", "rev-vdW-DF2 single points on 9 structures in the DFT code, with a search for lower electronic states, 2 runs (139 to 159 atoms): 700 to 1,956 s each on 16 vCPUs (AMD EPYC, Intel Xeon).", "optB88-vdW single points on 9 structures in the DFT code, with a search for lower electronic states, 2 runs (139 to 159 atoms): 1,053 to 1,604 s each on 16 vCPUs (Intel Xeon).", "HSE06-D3(BJ) single points on 9 structures in the DFT code, with a search for lower electronic states, 2 runs (139 to 159 atoms): 8,927 to 11,430 s each on 16 vCPUs (Intel Xeon).", "ωB97M-V single points on 9 structures in the DFT code, with a search for lower electronic states, 2 runs (139 to 159 atoms): 14,294 to 20,080 s each on 16 vCPUs (AMD EPYC).", "r²SCAN+rVV10 force constants by finite differences in the DFT code, 6 runs (122 to 159 atoms): 161 to 1,887 s each on 16 vCPUs (AMD EPYC, Intel Xeon).", "r²SCAN+rVV10 force constants by finite differences in the DFT code (17 atoms): 810 s on 8 vCPUs (AMD EPYC)."]}